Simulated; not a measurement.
{"formula": "Ca2Ga3Si", "space_group": "Cm", "property": "Bader charges", "method": {"name": "r²SCAN, with Bader's analysis of the density", "program": "our DFT code", "known_error": "In our tests on over 100 crystals, our DFT code's and VASP's mean charges of an element differed by 0.01 e in the median, and by about 0.3 e at most, in perchlorates, where our DFT code's match a calculation with all the electrons."}, "notes": ["Sites are numbered by element in the order of the structure's list, and are given only where an element's atoms differ by 0.05 e or more.", "A Bader charge is not an oxidation state: in a salt it's usually smaller, and in an alloy it also counts how the atoms share the space.", "Our own script averages the atoms' charges, and gives any maximum of the density on a bond between two like atoms of a non-metal or metalloid to those atoms.", "Electrons between the atoms, as in an electride, count as an atom's unless the density has a maximum there."], "values": {"mean_charges_e": {"Ca": 1.33, "Ga": -0.54, "Si": -1.02}, "charges_of_unlike_sites_e": {"Ga1": -0.49, "Ga2": -0.69, "Ga3": -0.45}, "mean_basin_volumes_Å3": {"Ca": 14.3, "Ga": 23.3, "Si": 26.1}}, "structure": {"cell": {"a": 10.808, "b": 4.27, "c": 7.074, "beta": 130.17}, "sites": [["Ca", "2a", 0, 0, 0], ["Ca", "2a", 0.1255, 0, 0.6194], ["Ga", "2a", 0.3903, 0, 0.2201], ["Ga", "2a", 0.7184, 0, 0.0158], ["Ga", "2a", 0.7322, 0, 0.4029], ["Si", "2a", 0.4104, 0, 0.609]], "relaxed_in": "r²SCAN", "starting_structure": "a calculated one from the Alexandria database"}, "ground_state": {"method": "r²SCAN", "program": "our DFT code", "energy_above_hull_meV_per_atom": 89, "magnetic_order": "none"}, "notes_on_the_results": {"notes": ["The remaining notes are on the crystal's structure and ground state.", "Another structure of this formula, one from Alexandria in space group Pmm2, lies 89 meV per atom below the crystal."]}, "run_times": {"this_property": ["Our DFT code, r²SCAN single point with Bader charges (6 atoms, 720 k-points): 43 s on 4 vCPUs (Intel Xeon)."]}}